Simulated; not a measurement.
{"formula": "Rb6AuBr3Cl2", "space_group": "C2/m", "property": "relaxed structure and formation energy", "method": {"name": "r²SCAN+rVV10", "program": "our DFT code"}, "notes": ["A learned potential took the relaxation's first steps, and DFT finished it. No distortion of lower symmetry was looked for, except any that an order of spins or orbitals brings, so the crystal may be unstable against one.", "The values with spin–orbit coupling rest on a further run, with no atom moved. All the others leave it out. In our tests on six compounds, our DFT code and VASP differed by 0.01 eV per atom on average in the coupling's effect on the formation energy.", "The hull is built from a list of measured and predicted phases of these elements, in the same method. Most of those were relaxed by a learned potential and then loosely by DFT, which in a few left the potential's cell as it was.", "In our tests the cohesive energies of 22 transition metals missed by 0.4 eV per atom on average, and a compound carries its elements' errors in proportion.", "A label such as Rb1 counts that element's sites, in the structure's order.", "The formation energy is relative to bcc Rb, fcc Au, solid Br₂ and Cl₂ molecules.", "Our list of phases has no other structure of this formula, so none was compared.", "In our tests on compounds of Rh, Ir, Pd, Pt or Au with oxygen or a halogen, the gap in r²SCAN+rVV10 was typically 30 to 50% narrower than HSE06's, which may itself be too wide."], "values": {"formation_energy_eV_per_atom": -1.769, "energy_above_hull_meV_per_atom": 27, "cohesive_energy_eV_per_atom": 3.09, "band_gap_eV": 3.79, "gap_is_direct": false, "least_direct_gap_eV": 3.82, "density_g_per_cm3": 3.68, "volume_Å3_per_atom": 38.4, "magnetic_order": "none", "formation_energy_with_spin_orbit_eV_per_atom": -1.756, "band_gap_with_spin_orbit_eV": 3.71, "least_direct_gap_with_spin_orbit_eV": 3.71, "dimensions_of_bonding": 3, "is_polar": false, "nearest_neighbours_Å": {"Rb–Cl": 3.3, "Rb–Br": 3.36, "Rb–Au": 3.39}, "neighbours": {"Rb1": "2 Cl at 3.32 Å, 3 Br (1 at 3.38 and 2 at 3.44 Å) and 1 Au at 3.40 Å", "Rb2": "3 Cl (1 at 3.30 and 2 at 3.31 Å) and 3 Br at 3.43 Å [RbCl₃Br₃ octahedron]", "Rb3": "1 Cl at 3.32 Å, 3 Br (2 at 3.36 and 1 at 3.42 Å) and 2 Au at 3.39 Å [RbClBr₃, with angles of 89, 90, 91 and 180°]", "Au": "6 Rb (4 at 3.39 and 2 at 3.40 Å) [octahedron]", "Br1": "6 Rb (4 at 3.36 and 2 at 3.43 Å)", "Br2": "6 Rb at 3.38 to 3.44 Å", "Cl": "6 Rb (1 at 3.30, 2 at 3.31 and 3 at 3.32 Å)"}, "lowest_mixture_of_other_formulas": [{"formula": "RbBr", "space_group": "Pm-3m", "share_of_atoms": 0.5, "formation_energy_eV_per_atom": -1.985, "structure_is_from": "the Materials Project"}, {"formula": "RbCl", "space_group": "Pm-3m", "share_of_atoms": 0.333, "formation_energy_eV_per_atom": -2.282, "structure_is_from": "the Materials Project"}, {"formula": "RbAu", "space_group": "Cmcm", "share_of_atoms": 0.167, "formation_energy_eV_per_atom": -0.26, "structure_is_from": "Alexandria"}], "energy_above_that_mixture_meV_per_atom": 27}, "structure": {"cell": {"a": 20.789, "b": 4.762, "c": 9.562, "beta": 103.18}, "sites": [["Rb", "4i", 0.1679, 0, 0.0929], ["Rb", "4i", 0.1693, 0, 0.5768], ["Rb", "4i", 0.4961, 0, 0.7462], ["Au", "2a", 0, 0, 0], ["Br", "2c", 0, 0, 0.5], ["Br", "4i", 0.335, 0, 0.1676], ["Cl", "4i", 0.3322, 0, 0.6647]], "relaxed_in": "r²SCAN+rVV10", "before_relaxation": {"source": "a calculated one from the Alexandria database", "space_group": "C2/m", "cell": {"a": 21.355, "b": 4.886, "c": 9.83, "beta": 103.22}, "sites": [["Rb", "4i", 0.1687, 0, 0.0931], ["Rb", "4i", 0.1693, 0, 0.5771], ["Rb", "4i", 0.4964, 0, 0.7441], ["Au", "2a", 0, 0, 0], ["Br", "2c", 0, 0, 0.5], ["Br", "4i", 0.3345, 0, 0.168], ["Cl", "4i", 0.3319, 0, 0.6637]]}}, "notes_on_the_results": {"notes": ["The RbBr in the mixture lies 3 meV per atom below its usual form, which is in space group Fm-3m (COD 9009737).", "The RbCl in the mixture lies 5 meV per atom below its usual form, which is in space group Fm-3m (COD 9009736).", "The RbAu in the mixture lies 20 meV per atom below a measured form, which is in space group Pm-3m (COD 1517938).", "No moments survive from a start with parallel spins.", "The band gap is indirect, from the zone-boundary point k = (0.5, 0.5, −0.5) to the zone-boundary point k = (0, 0, 0.5). The least direct gap lies at the zone-boundary point k = (0.5, 0.5, −0.5). Here k is in the reciprocal axes of the conventional cell."], "on_the_method": {"known_error": "On compounds with a large volume per atom in our tests, it missed measured formation enthalpies by 0.06 eV per atom and volumes by 1.7% on average. Its competing phases and elements may have used any of our builds. Put on one zero, their energies agreed within 0.13 meV per atom in nine of ten, but about one magnetic run in fifty ended in another state."}}, "run_times": {"relaxation_and_ground_state": ["The learned potential PET-MAD, first guess at the structure, which DFT may not use (12 atoms): 13 s on 4 vCPUs (AMD EPYC).", "Our DFT code, r²SCAN+rVV10 single point, 2 runs (12 atoms): 11 s (15 k-points) and 13 s (25 k-points, spin-polarised) on 4 vCPUs (Intel Xeon).", "Our DFT code, r²SCAN+rVV10 relaxation, 2 runs (12 atoms): 9 s (25 k-points, 5 steps) and 9 s (96 k-points, 2 steps) on 16 vCPUs (Intel Xeon).", "Our DFT code, r²SCAN+rVV10 single point with band energies, 3 runs (12 atoms, 25 k-points): from 9 s (bands at 30 k-points) to 19 s (bands at 74 k-points) on 16 vCPUs (Intel Xeon), summing to 38 s.", "Our DFT code, r²SCAN+rVV10 single point with band energies (12 atoms, 25 k-points, bands at 9 k-points): 11 s on 4 vCPUs (Intel Xeon).", "Our DFT code, r²SCAN+rVV10+SOC single point with band energies (12 atoms, 15 k-points, bands at 12 k-points): 20 s on 16 vCPUs (Intel Xeon).", "Together these used 23 vCPU-minutes."]}}